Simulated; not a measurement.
{"material": "amorphous Ge₄₆Ga₁₂Sb₁₁Se₃₁", "nominal_atomic_percent": {"Ga": 12.0, "Ge": 46.0, "Sb": 11.0, "Se": 31.0}, "how_its_cells_were_made": "A learned potential (a NEP) cooled 6 melts of about 100 atoms (starting temperature 1200 K) at 0.7 K/ps, under 0.3 GPa, and another, PET-MAD, annealed them. VASP, in r²SCAN+rVV10 without spin, then relaxed each glass's atoms and volume at 0 K. The melts were cooled under a load, which was chosen to bring six trial glasses near their measured densities. So fast a quench leaves more disorder than a real glass has, and the composition may really crystallise or unmix.", "cell": "Number 5 of 6. One cell's values scatter about the glass's.", "atoms_in_the_cell": {"Ga": 11, "Ge": 45, "Sb": 11, "Se": 30}, "structure": {"method": "A learned potential's quench, last relaxed in r²SCAN+rVV10 by our DFT code.", "cubic_cell_side_angstrom": 13.583, "positions_angstrom": {"Ga": [[11.54, 0.42, 6.06], [0.31, 3.41, 6.3], [2.46, 3.22, 0.3], [12.74, 1.72, 1.0], [11.14, 7.8, 12.64], [7.27, 10.11, 9.03], [8.24, 4.82, 8.3], [7.66, 1.39, 9.78], [5.13, 13.06, 7.43], [10.18, 4.31, 4.76], [7.27, 1.59, 3.36]], "Ge": [[5.35, 4.57, 5.31], [9.04, 12.16, 0.84], [10.58, 10.11, 5.54], [5.69, 6.97, 13.55], [3.15, 6.4, 2.63], [7.84, 1.67, 5.84], [8.57, 9.76, 0.47], [7.5, 7.58, 3.42], [9.22, 10.87, 10.4], [12.51, 9.89, 7.09], [11.17, 9.61, 3.22], [5.74, 9.23, 2.9], [11.48, 10.81, 9.17], [13.3, 10.27, 10.81], [9.51, 8.22, 2.13], [5.24, 5.45, 1.79], [7.64, 7.65, 5.82], [2.62, 5.08, 8.28], [1.34, 2.59, 11.77], [4.91, 11.14, 13.37], [6.26, 9.3, 0.53], [7.31, 12.81, 2.51], [6.74, 6.03, 9.88], [0.11, 5.95, 11.51], [13.53, 6.64, 4.86], [1.42, 13.32, 7.48], [1.35, 10.75, 6.26], [1.69, 7.44, 8.23], [5.62, 2.45, 10.75], [0.84, 8.07, 10.4], [4.83, 3.21, 0.97], [6.52, 11.17, 4.27], [6.93, 5.23, 3.48], [1.54, 9.82, 3.81], [3.86, 8.25, 5.39], [2.8, 3.94, 6.04], [2.38, 6.19, 5.0], [5.76, 12.55, 11.53], [3.54, 6.45, 12.43], [10.14, 4.3, 12.08], [3.34, 8.87, 2.39], [0.39, 0.33, 11.38], [0.94, 4.21, 9.88], [13.3, 0.82, 9.08], [1.77, 12.99, 1.11]], "Sb": [[9.69, 6.21, 6.58], [7.97, 10.17, 6.37], [1.53, 5.74, 0.6], [13.3, 8.15, 2.72], [12.75, 7.18, 7.34], [7.66, 5.68, 12.35], [2.45, 10.18, 0.15], [4.37, 4.89, 10.28], [11.34, 12.27, 2.29], [8.44, 13.16, 11.78], [6.99, 2.91, 13.01]], "Se": [[7.57, 13.58, 7.56], [4.97, 2.26, 3.24], [1.37, 1.85, 2.02], [5.53, 6.78, 6.65], [3.01, 9.35, 7.54], [6.61, 3.35, 7.13], [1.54, 11.86, 10.72], [2.97, 8.67, 11.52], [9.38, 3.21, 9.77], [9.03, 8.85, 11.85], [12.56, 9.68, 13.08], [12.61, 3.1, 12.63], [4.55, 12.0, 5.37], [12.58, 4.43, 4.25], [5.23, 11.48, 9.38], [12.96, 13.09, 13.45], [12.68, 3.21, 8.63], [10.66, 6.44, 0.97], [3.44, 1.09, 7.87], [0.2, 1.0, 5.56], [5.95, 8.27, 9.8], [11.22, 13.23, 8.47], [8.68, 3.68, 2.81], [10.23, 12.47, 4.78], [5.05, 12.79, 1.53], [11.31, 6.21, 10.79], [1.02, 12.1, 3.25], [10.11, 2.39, 6.37], [4.19, 0.74, 11.68], [11.0, 1.47, 2.52]]}}, "density": {"method": "The volume that VASP's r²SCAN+rVV10 gave after the learned potential's quench.", "known_error": "It was about 4% under the measured density in 32 chalcogenide glasses and films.", "g_per_cm3": 5.13}, "thermal_conductivity": {"method": "Calculated by the harmonic theory of Allen and Feldman, in r²SCAN+rVV10 without spin, by our plane-wave PAW DFT code. That relaxed the cell's atoms again at its volume, to 0.003 eV/Å, and found its force constants by perturbation theory, at 420 eV and Γ. They were interpolated to 4×4×4 wavevectors. The long-ranged forces of the Born charges are left out in this cell, where the filled and empty levels at that k-point, which may be a defect's, lie within 0.5 eV, and the levels there are smeared by 0.05 eV. A mode's diffusivity sums its couplings to the others by the heat flux, and we gave that sum's delta function a Gaussian's standard deviation of 0.49 meV, which is four spacings of the lower half of the modes. The modes have Bose–Einstein statistics, and the structure is frozen at every temperature. Anharmonicity, the long free paths of sound waves, any electrons' heat and a film's interfaces are left out.", "known_error": "It usually reads low, and it failed its check on changes. For about 35 chalcogenide glasses and films at room temperature, it gave a median of about 0.75 of the measured value, and 0.6 to 1.15 for eight in ten. Most bulk selenides read about 0.7, as did Ge₂Sb₂Te₅, the best-measured film, while one laboratory's films and two Te-rich glasses mostly read high. It followed the changes among bulk Ge–Ga–Se glasses, but among like tellurides it did worse than assuming none. Other temperatures are unchecked, and many such glasses soften or crystallise below 600 K.", "at_300_k_w_per_m_k": 0.234, "along_x_y_and_z_at_300_k_w_per_m_k": [0.216, 0.254, 0.232], "by_temperature_w_per_m_k": {"100 K": 0.205, "150 K": 0.221, "200 K": 0.228, "250 K": 0.232, "300 K": 0.234, "400 K": 0.236, "500 K": 0.237, "600 K": 0.238}}, "run_times": ["r²SCAN+rVV10 relaxation, perturbation theory and Allen–Feldman sums in our DFT code (97 atoms): 3,516 s on 16 vCPUs (AMD EPYC)."]}